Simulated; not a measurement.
{"series": "CH3CH(CH3)OH* → CH3C(CH3)OH* + H* on Mo(110)", "what_changes": "the layer that covers the face", "about": "These values are gathered from the members' own records, and the series may have further members that aren't given here. A pair of members is compared in the methods that have both. The methods disagree on it if two put it in opposite orders, each by more than any stated margin, and it's otherwise too close to tell if one is within that margin. Signs are counted likewise. A percentage is null where the mean size is within the margin. Agreement between methods doesn't show that they're right.", "quantities": [{"quantity": "the top above the free molecule, in eV", "methods_and_checks": ["Plane-wave PAW DFT. rev-vdW-DF2 made the structures and vibrations, from starts that learned potentials proposed, and r²SCAN+rVV10, optB88-vdW and RPBE are single points on those structures. optB88-vdW is close kin to rev-vdW-DF2, so their agreement shows little. RPBE has no dispersion, so it binds large fragments too weakly, to the slab and to each other. A star marks what is adsorbed. Energies are electronic, with no zero-point energy unless they say so. PET-MAD ran with D3 dispersion. A covered cell keeps its whole layer, and no barrier to getting through that is counted. Against 15 barriers of small molecules on Ru, Rh, Ir and NiAl, derived from measurements (three are those of functionals that match molecular beams, one of them RPBE), the mean absolute error was 0.41 eV (46% of the mean size) in rev-vdW-DF2, 0.50 (55%) in r²SCAN+rVV10, 0.35 (39%) in optB88-vdW and 0.16 (18%) in RPBE. On average rev-vdW-DF2 put the 7 from the gas 0.56 eV (77%) too low, the 5 splittings on the surface 0.29 eV (31%) too low and the 3 recombinations 0.28 eV (22%) too high. In rev-vdW-DF2, 29 differences between them of over 0.2 eV (0.87 on average) were 58% off, and 86% had the right sign. So rev-vdW-DF2 missed our pass mark (0.2 eV and 25%, with differences under 50% off and 85% right in sign). RPBE met it. Trends between faces are barely tested. No measured case had a halogen, a precursor or a large ligand, or was on Mo or a silicide. That check is of clean faces. Among spectators only two values were checked, water's binding among O on Ru and CO's barrier to burning among O on Rh (with 0.44 of a layer, against the measured 0.5), and the mean absolute error was 0.18 eV (20% of the mean size) in rev-vdW-DF2, 0.33 (37%) in r²SCAN+rVV10, 0.18 (21%) in optB88-vdW and 0.27 (30%) in RPBE. These are too few for a pass."], "members": [{"member": "none", "rev-vdW-DF2": -0.15, "r²SCAN+rVV10": -0.27, "optB88-vdW": -0.13, "RPBE": 0.97}, {"member": "PhMe*, 2 in the cell, or 1.1 a nm² (PhMe is toluene, C7H8)", "note": "Its own record lists doubts.", "rev-vdW-DF2": -0.05, "r²SCAN+rVV10": -0.15, "optB88-vdW": -0.05, "RPBE": 1.11}, {"member": "C6H6*, 3 in the cell, or 1.7 a nm² (C6H6 is benzene, C6H6)", "note": "Its own record lists doubts.", "rev-vdW-DF2": 0.1, "r²SCAN+rVV10": 0.03, "optB88-vdW": 0.07, "RPBE": 1.37}, {"member": "PhEt*, 3 in the cell, or 1.7 a nm² (PhEt is ethylbenzene, C8H10)", "note": "Its own record lists doubts.", "rev-vdW-DF2": 0.16, "r²SCAN+rVV10": 0.12, "optB88-vdW": 0.13, "RPBE": 1.55}, {"member": "CH2CHCHCH2*, 2 in the cell, or 1.8 a nm²", "note": "Its own record lists doubts. ", "rev-vdW-DF2": 0.14, "r²SCAN+rVV10": 0.05, "optB88-vdW": 0.1, "RPBE": 1.33}, {"member": "(Cp)*, 4 in the cell, or 2.3 a nm² (Cp is cyclopentadienyl, C5H5)", "note": "Its own record lists doubts.", "rev-vdW-DF2": 0.13, "r²SCAN+rVV10": 0.07, "optB88-vdW": 0.1, "RPBE": 1.68}, {"member": "(EtCp)*, 4 in the cell, or 2.3 a nm² (EtCp is ethylcyclopentadienyl, C7H9)", "rev-vdW-DF2": 0.64, "r²SCAN+rVV10": 0.58, "optB88-vdW": 0.56, "RPBE": 2.07}, {"member": "acac*, 4 in the cell, or 2.3 a nm² (acac is acetylacetonate, C5H7O2)", "note": "Its own record lists doubts. ", "rev-vdW-DF2": 0.6, "r²SCAN+rVV10": 0.32, "optB88-vdW": 0.8, "RPBE": 2.19}, {"member": "CH2CHCH2*, 3 in the cell, or 2.7 a nm²", "rev-vdW-DF2": 0.45, "r²SCAN+rVV10": 0.38, "optB88-vdW": 0.41, "RPBE": 1.74}, {"member": "(CH3)3CN*, 5 in the cell, or 2.9 a nm²", "rev-vdW-DF2": 0.84, "r²SCAN+rVV10": 0.72, "optB88-vdW": 0.8, "RPBE": 2.75}, {"member": "PF3*, 4 in the cell, or 3.6 a nm²", "note": "Its own record lists doubts.", "rev-vdW-DF2": -0.41, "r²SCAN+rVV10": -0.55, "optB88-vdW": -0.43, "RPBE": 1.16}, {"member": "N(CH3)2*, 5 in the cell, or 4.5 a nm²", "note": "Its own record lists doubts. ", "rev-vdW-DF2": 1.46, "r²SCAN+rVV10": 1.35, "optB88-vdW": 1.37, "RPBE": 3.31}, {"member": "Br*, 6 in the cell, or 5.3 a nm²", "note": "Its own record lists doubts. ", "rev-vdW-DF2": 0.55, "r²SCAN+rVV10": 0.41, "optB88-vdW": 0.56, "RPBE": 1.99}, {"member": "I*, 6 in the cell, or 5.3 a nm²", "note": "Its own record lists doubts. ", "rev-vdW-DF2": 0.95, "r²SCAN+rVV10": 0.83, "optB88-vdW": 1.0, "RPBE": 2.55}, {"member": "O*, 12 in the cell, or 10.7 a nm²", "note": "Its own record lists doubts. ", "r²SCAN+rVV10": -0.09, "RPBE": 1.48}]}]}